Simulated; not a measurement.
{"formula": "YSc2S2", "space_group": "R-3m", "property": "Bader charges", "method": {"name": "r²SCAN, with Bader's analysis of the density", "program": "our DFT code", "known_error": "In our tests on over 100 crystals, our DFT code's and VASP's mean charges of an element differed by 0.01 e in the median, and by about 0.3 e at most, in perchlorates, where our DFT code's match a calculation with all the electrons."}, "notes": ["A Bader charge is not an oxidation state: in a salt it's usually smaller, and in an alloy it also counts how the atoms share the space.", "Our own script averages the atoms' charges, and gives any maximum of the density on a bond between two like atoms of a non-metal or metalloid to those atoms.", "Electrons between the atoms, as in an electride, count as an atom's unless the density has a maximum there."], "caution": "The crystal's structure or ground state is in some doubt; see the notes after the results.", "values": {"mean_charges_e": {"Y": 1.71, "Sc": 0.83, "S": -1.69}, "mean_basin_volumes_Å3": {"Y": 14.7, "Sc": 19.9, "S": 25.6}}, "structure": {"cell": {"a": 3.683, "c": 26.965}, "sites": [["Y", "3a", 0, 0, 0], ["Sc", "6c", 0, 0, 0.2145], ["S", "6c", 0, 0, 0.3967]], "relaxed_in": "r²SCAN", "starting_structure": "a calculated one from the Alexandria database"}, "ground_state": {"method": "r²SCAN", "program": "our DFT code", "energy_above_hull_meV_per_atom": 38, "magnetic_order": "ferromagnetic", "kind_of_order_is_decided_in_this_method": false}, "notes_on_the_results": {"notes": ["The remaining notes are on the crystal's structure and ground state.", "The magnetic order is undecided, since the lowest states are too close to rank with confidence. DFT often gives a metal weak moments that the real one lacks, so this one's may not be real."]}, "run_times": {"this_property": ["Our DFT code, r²SCAN single point with Bader charges (5 atoms, 1,024 k-points, spin-polarised): 4.8 min on 4 vCPUs (AMD EPYC)."]}}